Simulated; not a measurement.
{"formula": "BaNiSn2Ge", "space_group": "I4mm", "property": "orbital make-up of the electronic states", "method": {"name": "r²SCAN, with Löwdin's projections of the states", "program": "our DFT code", "known_error": "In our tests on 61 crystals, our DFT code and VASP agreed within 0.05 eV on a centre and 1 point on a share nine times in ten, but another choice of orbitals often changes a share by 10 to 60% of itself, and typically moves a centre by 0.1 eV, or by 0.3 for an early metal's d and 0.7 for a metal's p."}, "notes": ["Our DFT code projects the states on free atoms' orbitals, made orthogonal by Löwdin's method, and our own script averages over energy, so counts and shares are approximate.", "A shell's centre is the mean energy of the middle 80% of its filled states, over all its element's atoms, and its marks are the means around their 10% and 90% points. Its count includes its share of the bonds, so a formally empty shell has one too.", "Energies are from the Fermi level, and states are counted down to −12 eV, or −17 for Ba 5p, Sn 5s, Sn 5p, Ge 4s and Ge 4p. A shell may have gaps between its marks, so its centre is a mean and needn't be a level. Weight in a distant band can pull a mark far out, and the centre too.", "Densities of states are of both spins, and are converged to about 5%, except beside narrow peaks and in dips. Those at the Fermi level are averaged over about 0.1 eV, so beside a steep edge they take in its tail.", "The rest of the states lies in shells that aren't named, such as most elements' outer s, or in no orbital, as between the atoms. Most metals' empty p shells aren't projected on, so their neighbours' counts and shares take in part of that weight.", "The empty d shell of Ba is projected on for the shares, and not for the counts.", "The d shell of Ba is wide enough to take in part of the neighbours' states, so its weight at the Fermi level can be too high.", "These states are calculated without spin–orbit coupling, which would split Ba 5p and Sn 5p."], "structure": {"cell": {"a": 4.701, "c": 10.723}, "sites": [["Ba", "2a", 0, 0, 0], ["Ni", "2a", 0, 0, 0.3521], ["Sn", "4b", 0, 0.5, 0.2469], ["Ge", "2a", 0, 0, 0.5737]], "relaxed_in": "r²SCAN", "starting_structure": "a calculated one from the Open Quantum Materials Database"}, "values": {"filled_shells": {"Ba 5p": {"electrons_per_atom": 5.9, "centre_eV": -13.6, "lower_mark_eV": -13.8, "upper_mark_eV": -12.3}, "Ni 3d": {"electrons_per_atom": 9.0, "centre_eV": -1.9, "lower_mark_eV": -2.9, "upper_mark_eV": -1.0}, "Sn 5s": {"electrons_per_atom": 1.6, "centre_eV": -7.18, "lower_mark_eV": -10.0, "upper_mark_eV": -2.5}, "Sn 5p": {"electrons_per_atom": 2.8, "centre_eV": -3.04, "lower_mark_eV": -8.3, "upper_mark_eV": -0.8}, "Ge 4s": {"electrons_per_atom": 1.6, "centre_eV": -8.28, "lower_mark_eV": -10.3, "upper_mark_eV": -4.4}, "Ge 4p": {"electrons_per_atom": 3.1, "centre_eV": -2.71, "lower_mark_eV": -7.2, "upper_mark_eV": -0.7}}, "states_at_the_fermi_level_per_eV_per_atom": 0.34, "mean_states_per_eV_per_atom_in_ranges_from_the_fermi_level": {"−1.5 to 0 eV": 0.63, "−0.3 to 0 eV": 0.37, "0 to 0.3 eV": 0.31, "0 to 1.5 eV": 0.39}, "shares_at_the_fermi_level_percent": {"Sn 5p": 29, "Ge 4p": 23, "Ni 3d": 21, "Ba 5d": 12, "Sn 5s": 8, "Ge 4s": 1, "the rest": 6}, "states_at_the_fermi_level_per_eV_per_atom_of_its_element": {"Ba 5d": 0.2, "Ni 3d": 0.37, "Sn 5s": 0.067, "Sn 5p": 0.25, "Ge 4s": 0.023, "Ge 4p": 0.4}}, "ground_state": {"method": "r²SCAN", "program": "our DFT code", "energy_above_hull_meV_per_atom": 48, "magnetic_order": "none"}, "notes_on_the_results": {"notes": ["Within 1.5 eV of the Fermi level the density of states, per eV and atom and averaged over about 0.1 eV, is highest (1.25) at the lower end of that range. Within 1.5 eV of the Fermi level it is lowest (0.21) at +0.70 eV."]}, "run_times": {"this_property": ["Our DFT code, r²SCAN single point with density of states, 2 runs (5 atoms, 8×8×8 k-mesh, 15×15×15 k-mesh for the density of states): 63 to 67 s each on 4 vCPUs (AMD EPYC).", "Of these, the runs added for the analysis of the shells (methods run: r²SCAN) used 4.2 vCPU-minutes.", "Of these, the runs added for the analysis of the Fermi level (methods run: r²SCAN) used 4.5 vCPU-minutes.", "A calculation may also rest on runs that weren't added for it."]}}